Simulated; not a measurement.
{"formula": "Sc8CS3", "space_group": "R-3m", "property": "relaxed structure and formation energy", "method": {"name": "r²SCAN", "program": "dft", "known_error": "On compounds other than oxides and halides in our tests, it missed measured formation enthalpies by 0.06 eV per atom and volumes by 1.6% on average. Its competing phases and elements may have used any of our builds. Put on one zero, their energies agreed within 0.13 meV per atom in nine of ten, but about one magnetic run in fifty ended in another state."}, "notes": ["A learned potential took the relaxation's first steps, and DFT finished it. No distortion of lower symmetry was looked for, except any that an order of spins or orbitals brings, so the crystal may be unstable against one.", "The hull is built from a list of measured and predicted phases of these elements, in the same method. Most of those were relaxed by a learned potential and then loosely by DFT, which in a few left the potential's cell as it was.", "In our tests the cohesive energies of 22 transition metals missed by 0.4 eV per atom on average, and a compound carries its elements' errors in proportion.", "The states at the Fermi level are averaged over about 0.1 eV.", "A label such as Sc1 counts that element's sites, in the structure's order.", "The formation energy is relative to hcp Sc (ferromagnetic in r²SCAN, unlike the real metal; the moments lower that metal by about 40 meV per Sc atom), graphite and orthorhombic S₈.", "Our list of phases has no other structure of this formula, so none was compared."], "structure": {"cell": {"a": 7.068, "c": 16.648}, "sites": [["Sc", "6c", 0, 0, 0.2466], ["Sc", "18h", 0.1494, 0.8506, 0.0826], ["C", "3a", 0, 0, 0], ["S", "9e", 0.5, 0, 0]], "relaxed_in": "r²SCAN", "before_relaxation": {"source": "a calculated one from the Alexandria database", "space_group": "R-3m", "cell": {"a": 7.083, "c": 16.636}, "sites": [["Sc", "6c", 0, 0, 0.2465], ["Sc", "18h", 0.1494, 0.8506, 0.0829], ["C", "3a", 0, 0, 0], ["S", "9e", 0.5, 0, 0]]}}, "values": {"formation_energy_eV_per_atom": -1.197, "energy_above_hull_meV_per_atom": 49, "cohesive_energy_eV_per_atom": 5.26, "band_gap_eV": 0.0, "states_at_fermi_level_per_eV_per_atom": 0.51, "unenhanced_sommerfeld_coefficient_mJ_per_K2_per_mol_of_atoms": 1.2, "density_g_per_cm3": 3.24, "volume_Å3_per_atom": 20.01, "magnetic_order": "none", "dimensions_of_bonding": 3, "is_polar": false, "nearest_neighbours_Å": {"Sc–C": 2.29, "Sc–S": 2.5}, "neighbours": {"Sc1": "3 S at 2.50 Å and 12 Sc (3 at 3.29, 6 at 3.54 and 3 at 3.61 Å)", "Sc2": "1 C at 2.29 Å, 2 S at 2.56 Å and 10 Sc at 3.17 to 3.61 Å", "C": "6 Sc at 2.29 Å [CSc₆ octahedron]", "S": "6 Sc (2 at 2.50 and 4 at 2.56 Å) [SSc₆ octahedron, angles 81 to 99°]"}, "lowest_mixture_of_other_formulas": [{"formula": "Sc6CS5", "space_group": "C2/m", "share_of_atoms": 0.333, "formation_energy_eV_per_atom": -1.96, "structure_is_from": "Alexandria"}, {"formula": "Sc3CS2", "space_group": "C2/m", "share_of_atoms": 0.333, "formation_energy_eV_per_atom": -1.777, "structure_is_by_analogy": true}, {"formula": "Sc", "share_of_atoms": 0.333}], "energy_above_that_mixture_meV_per_atom": 49}, "notes_on_the_results": {"notes": ["Through its 3 S, Sc1 shares edges with 3 Sc, and corners with 9 Sc (Sc–S–Sc 89 to 180°). Through its 1 C and 2 S, Sc2 shares edges with 3 Sc, and corners with 9 Sc (Sc–C/S–Sc 88 to 180°).", "The relaxed crystal is itself among the listed phases, one from Alexandria.", "No lower state came from starting with parallel or opposed spins."]}, "run_times": {"relaxation_and_ground_state": ["The learned potential PET-MAD, first guess at the structure, which DFT may not use (12 atoms): 12 s on 4 vCPUs (Intel Xeon).", "r²SCAN single point, 10 runs (12 atoms): from 8 s (5×5×5 k-mesh, light settings) to 48 s (5×5×5 k-mesh, spin-polarised, light settings) on 4 vCPUs (AMD EPYC), summing to 3.4 min.", "r²SCAN single point, 2 runs (24 atoms, 98 k-points, spin-polarised, light settings): 11 to 15 s each on 16 vCPUs (AMD EPYC).", "r²SCAN relaxation (12 atoms, 196 k-points, 5 steps): 8 s on 16 vCPUs (AMD EPYC).", "r²SCAN single point with band energies (12 atoms, 6×6×6 k-mesh, bands at 111 k-points): 10 s on 16 vCPUs (AMD EPYC).", "Together these used 26 vCPU-minutes."]}}